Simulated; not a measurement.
{"material": "amorphous Al₅₄Y₂₄Si₁₇B₅ oxide", "nominal_atomic_percent": {"Al": 20.89, "B": 1.93, "O": 61.32, "Si": 6.58, "Y": 9.28}, "how_its_cells_were_made": "The learned potential PET-MAD-S 1.6 cooled 6 melts of about 100 atoms (starting temperature 3600 to 4200 K) at 98 to 120 K/ps, with its pressure corrected to DFT's, to 45% of their starting temperature, and then to 300 K in a few ps. VASP, in r²SCAN+rVV10 without spin, then relaxed each glass's atoms and volume at 0 K. Springs kept the hot anions from pairing. So fast a quench leaves more disorder than a real glass has, and the composition may really crystallise or unmix.", "cell": "Number 6 of 6. One cell's values scatter about the glass's.", "atoms_in_the_cell": {"Al": 21, "B": 2, "O": 60, "Si": 6, "Y": 9}, "structure": {"method": "A learned potential's quench, last relaxed in r²SCAN+rVV10 by our DFT code.", "cubic_cell_side_angstrom": 10.684, "positions_angstrom": {"Al": [[10.53, 2.9, 6.47], [6.22, 1.14, 9.67], [0.91, 3.04, 0.48], [10.67, 6.41, 9.86], [6.61, 8.83, 10.4], [9.49, 8.93, 0.89], [8.0, 9.67, 8.03], [6.5, 8.31, 2.42], [10.06, 3.88, 9.06], [1.15, 0.09, 5.6], [0.34, 8.35, 3.5], [7.03, 3.57, 10.35], [7.46, 3.5, 7.41], [9.71, 0.26, 3.39], [6.84, 4.88, 2.45], [4.61, 7.84, 4.76], [3.21, 2.3, 6.18], [1.37, 3.5, 3.87], [2.82, 7.49, 9.21], [4.19, 6.93, 0.57], [9.44, 3.1, 3.16]], "B": [[3.11, 9.03, 6.85], [8.53, 6.02, 7.75]], "O": [[3.61, 5.88, 1.82], [7.25, 8.28, 8.9], [7.33, 5.3, 7.72], [7.17, 3.23, 5.72], [6.5, 0.92, 4.45], [1.13, 7.26, 8.87], [8.99, 0.26, 4.95], [2.51, 10.37, 2.59], [6.03, 3.47, 3.31], [7.78, 0.47, 9.04], [4.6, 1.83, 10.08], [2.7, 0.84, 5.4], [4.69, 2.39, 5.28], [1.2, 6.13, 6.04], [3.15, 2.37, 7.9], [10.01, 7.28, 0.54], [0.06, 2.3, 9.7], [1.61, 5.11, 3.3], [2.52, 2.41, 2.99], [9.17, 3.22, 7.55], [10.38, 3.3, 4.69], [3.0, 8.23, 0.11], [0.9, 1.32, 1.21], [7.46, 9.09, 3.95], [9.72, 9.44, 7.74], [6.17, 4.57, 0.84], [9.82, 7.09, 3.78], [9.96, 10.15, 10.46], [0.17, 3.51, 2.14], [9.47, 5.73, 8.73], [7.73, 9.01, 1.15], [5.84, 7.1, 5.74], [8.73, 3.66, 10.28], [8.53, 4.56, 2.83], [5.02, 8.81, 3.33], [8.92, 1.56, 2.53], [5.6, 7.89, 0.86], [0.62, 9.18, 4.99], [4.7, 0.94, 2.04], [7.12, 9.88, 6.48], [8.87, 6.84, 6.74], [10.12, 9.5, 2.47], [2.61, 3.06, 10.62], [2.15, 3.6, 5.54], [3.77, 9.14, 5.66], [6.78, 6.58, 2.93], [5.58, 10.19, 10.11], [1.54, 7.46, 2.6], [3.42, 5.18, 7.21], [0.38, 1.25, 6.71], [3.49, 6.63, 4.35], [3.63, 8.16, 7.79], [0.79, 4.06, 7.58], [6.86, 1.99, 0.44], [6.48, 2.94, 8.74], [0.42, 4.81, 10.5], [1.89, 9.64, 7.12], [2.45, 0.52, 9.65], [4.13, 6.32, 9.61], [0.61, 0.9, 3.86]], "Si": [[1.94, 4.88, 6.67], [2.64, 6.33, 3.05], [7.5, 10.37, 5.01], [1.66, 1.04, 2.59], [3.12, 2.01, 9.44], [6.15, 2.56, 4.68]], "Y": [[5.18, 6.31, 7.66], [0.23, 7.87, 6.79], [4.25, 0.15, 4.0], [0.45, 0.17, 8.72], [7.86, 7.06, 4.81], [8.98, 1.39, 0.24], [4.54, 2.91, 1.45], [10.41, 5.74, 2.15], [3.7, 10.26, 0.57]]}}, "density": {"method": "The volume that VASP's r²SCAN+rVV10 gave after the learned potential's quench.", "known_error": "It was 4% from the measured density (root mean square) in 45 oxide glasses and dense films.", "g_per_cm3": 3.43}, "thermal_conductivity": {"method": "Calculated by the harmonic theory of Allen and Feldman, in r²SCAN+rVV10 without spin, by our plane-wave PAW DFT code. That relaxed the cell's atoms again at its volume, to 0.003 eV/Å, and found its force constants by perturbation theory, at 500 eV and Γ. They were interpolated to 4×4×4 wavevectors, with the long-ranged forces of the Born charges. A mode's diffusivity sums its couplings to the others by the heat flux, and we gave that sum's delta function a Gaussian's standard deviation of 1.4 meV, which is four spacings of the lower half of the modes. The modes have Bose–Einstein statistics, and the structure is frozen at every temperature. Anharmonicity, the long free paths of sound waves, any electrons' heat and a film's interfaces are left out.", "known_error": "It usually reads low, and it failed its check on films. For about 55 bulk oxide glasses at room temperature, it gave a median 0.8 of the measured value, and 0.65 to 1.1 for eight in ten. About a quarter of those were measured as diffusivities, which we multiplied by our own heat capacities. For 19 oxide and nitride films the median was 0.8 too, but that range was 0.5 to 1.6, and it predicted the changes between one laboratory's films no better than assuming none. In–Zn and In–Ga–Zn oxides read 0.45 to 0.75, and no oxide of Hf or Zr could be checked. Other temperatures are nearly unchecked, and the cold values can be much lower still, as Si₃N₄'s was at 100 K.", "at_300_k_w_per_m_k": 0.951, "along_x_y_and_z_at_300_k_w_per_m_k": [0.964, 0.855, 1.03], "by_temperature_w_per_m_k": {"100 K": 0.432, "150 K": 0.629, "200 K": 0.772, "250 K": 0.876, "300 K": 0.951, "400 K": 1.05, "500 K": 1.1, "600 K": 1.14}}, "dielectric_response": {"method": "Perturbation theory in r²SCAN+rVV10 by our DFT code, on a shifted 2×2×2 mesh, with the ions' part from the harmonic modes at Γ. One soft mode can dominate that part in a cell.", "known_error": "These weren't themselves checked against measurements. In 356 oxide cells both constants were a median 2% above those of a method in VASP, whose static constant erred by about 25% against measured oxides. That one was 1.6 to 1.8 times too high for five of nine films with much La or Zr, and only 0.4 to 0.6 of the four highest measured constants, those of Nb₂O₅, SrTa₂O₆, LaLuO₃ and a bismuth borate.", "electronic_dielectric_constant": 2.88, "static_dielectric_constant": 8.89, "mean_born_charges_e": {"Al": 2.72, "B": 2.28, "O": -1.88, "Si": 3.13, "Y": 3.6}}, "run_times": ["r²SCAN+rVV10 relaxation, perturbation theory with a field and Allen–Feldman sums in our DFT code (98 atoms): 409 s on 16 vCPUs (AMD EPYC)."]}